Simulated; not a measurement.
{"formula": "TbZn", "space_group": "Pm-3m", "property": "surface energy and work function", "of": {"face": "(1 1 1)", "terminations": ["Tb, with Zn at 1.03 Å beneath it as cut", "Zn, with Tb at 1.03 Å beneath it as cut"]}, "method": {"name": "r²SCAN on a slab", "program": "our DFT code", "known_error": "In our r²SCAN tests on four faces of Fe and Ni, work functions were 0.25 to 1.0 eV too low, and Fe's mean surface energy matched measurement; other magnets' are untested."}, "notes": ["The slab was started in the crystal's magnetic order, and no other was tried at the face.", "The surface stress is rough: in our test on one face of a metal, it went from 0.8 to 1.9 N/m with the mesh and the thickness.", "The cut breaks 27.3 Tb–Zn (3.08 Å) and 13.7 Tb–Tb (3.56 Å) bonds per nm², for the two new faces together.", "The slab's two sides differ, so its energy and stress are their means, and any pair of numbers is in the order of the terminations.", "The slab is bare and stoichiometric. A learned potential (PET-OMat) chose its cut and starting positions, from which r²SCAN relaxed it, with its middle held. A reconstruction may have been missed, and no other thickness was tried.", "The remaining notes are on the crystal's structure and ground state.", "Tb is calculated as trivalent, with its 4f electrons held in the core, so their moment and levels are left out. Its PAW file is pslibrary's, regenerated with an added f projector that was set by agreement with VASP."], "caution": "The crystal's structure or ground state is in some doubt; see the notes after the results.", "structure": {"cell": {"a": 3.561}, "sites": [["Tb", "1a", 0, 0, 0], ["Zn", "1b", 0.5, 0.5, 0.5]], "relaxed_in": "r²SCAN", "starting_structure": "a measured one from the Crystallography Open Database", "slab": {"atoms": 14, "thickness_A": 14.4, "surface_cell": {"a": 5.04, "b": 5.04, "gamma": 60.0}}}, "values": {"mean_surface_energy_J_per_m2": 1.28, "work_function_eV": [2.54, 3.71], "mean_tensile_surface_stress_averaged_over_directions_N_per_m": 0.9, "outer_atoms_move_out_from_slab_middle_A": [{"Tb": -0.11}, {"Zn": -0.36}]}, "ground_state": {"method": "r²SCAN", "program": "our DFT code", "energy_above_hull_meV_per_atom": 0, "magnetic_order_without_4f_moments": "ferromagnetic", "kind_of_order_is_decided_in_this_method": false}, "notes_on_the_results": {"notes": ["Another cut of this face gives 1.25 J/m².", "The remaining notes are on the crystal's structure and ground state.", "The magnetic order is undecided, since the lowest states are too close to rank with confidence. DFT often gives a metal weak moments, outside its 4f shells, that the real one lacks, so this one's may not be real. In the real crystal, ordered 4f spins can induce such weak moments, and set their order."]}, "run_times": {"this_property": ["The learned potential PET-OMat, first guess at the structure, which DFT may not use (2 atoms): 7 s on 4 vCPUs (Intel Xeon).", "The learned potential PET-OMat, screening and relaxations of candidate slabs, 3 runs (at most 96 atoms): from 37 s (7 faces) to 41 s (1 face) on 16 vCPUs (AMD EPYC), summing to 1.9 min.", "Our DFT code, r²SCAN relaxation in a fixed cell, 5 runs (spin-polarised, cell with vacuum): from 24 s (8 atoms, 121 k-points, 3 steps) to 5.6 min (28 atoms, 40 k-points, 6 steps) on 16 vCPUs (AMD EPYC), summing to 12 min.", "Our DFT code, r²SCAN single point, 3 runs (spin-polarised, cell with vacuum): from 66 s (14 atoms, 121 k-points) to 3.8 min (28 atoms, 77 k-points) on 16 vCPUs (AMD EPYC), summing to 6.2 min.", "Our DFT code, r²SCAN single point, 9 runs (spin-polarised): from 30 s (2 atoms, 4,864 k-points) to 4.8 min (4 atoms, 2,464 k-points) on 4 vCPUs (AMD EPYC), summing to 18 min.", "Together these used 6.7 vCPU-hours.", "These runs were for 4 cuts of its faces together."]}}